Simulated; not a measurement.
{"property": "adsorption energy", "adsorbate": "SiCl4", "adsorbate_name": "silicon tetrachloride", "adsorbate_formula": "Cl4Si", "surface": "bare tetragonal W₂N(001), of the β-Mo₂N type", "series": ["Adsorption of the chlorosilanes on bare tetragonal W₂N(001), of the β-Mo₂N type, changing the number of Cl", "Adsorption of the compounds MCl4 on bare tetragonal W₂N(001), of the β-Mo₂N type, changing the central atom M", "Adsorption of SiCl4 on the bare (100) faces of cubic nitrides and carbides, changing the compound"], "definition": "The energy of the slab with one adsorbate, less those of the relaxed clean slab and the free adsorbate, so that a negative one means binding. It has no zero-point, thermal or spin–orbit term.", "method": "Plane-wave PAW DFT, with a dipole correction and Gaussian smearing of 0.2 eV, extrapolated to none. r²SCAN+rVV10 relaxed the slabs at a cutoff of 570 eV with a shifted 2×2 mesh, and their energies are single points with a Γ-centred 3×3 mesh. rev-vdW-DF2 and vdW-DF2 each relaxed the lowest structure and its references again, with no search of its own (so a looser form may be lower in it) and with the slab scaled to its own lattice, at 510 eV (570 for vdW-DF2). The free adsorbate is in a box, at Γ with 0.01 eV of smearing. The DFT code's cutoffs are the middle of a smooth edge, and its single points have its search for lower electronic states. The slab's runs have no spin.", "slab": "The slab was cut from the bulk crystal, with 4 atomic layers. The lowest 2 are held at the bulk's places. The best arrangements from annealing with the learned potential PET-MAD-S were at most 0.01 eV lower in DFT. Its cell has 64 W and 32 N, and one adsorbate on one side, which is 0.68 per nm².", "search": "The learned potential PET-MAD with D3 and another learned potential proposed poses from 208 starts and 48 further moves. DFT took a few steps in 9 trials, and went on to relax 3. The search was for the whole molecule, and didn't look for its reactions, whose products may lie much lower. Starts were put in contact, so a barrier may lie between the gas and a structure here.", "known_errors": "Against 5 measured energies of small molecules on RuO₂, IrO₂ and TiN, r²SCAN+rVV10 failed our check. It missed them by 0.47 eV on average (41% of their mean), mostly binding too strongly. The other methods' errors in the energies were 31% in rev-vdW-DF2, 17% in vdW-DF2 and 36% in RPBE. None of those adsorbates had Cl or Si. Against the RPA on its own structures, on Cu, Ru, Mo and TiN, r²SCAN+rVV10 bound molecules more strongly by 0.42 eV on average (44%, in 38 cases), and atoms and radicals by 0.45 eV (12%, in 17). rev-vdW-DF2 did so by 21% and 13%. In 70 random cases, two searches that were at least as thorough as this one differed by over 0.05 eV in five (by up to 1.2 eV, or about 50%), and in a sixth only one of them found a minimum with the molecule whole. So a lower structure is missed in a few per cent or more. In 25 cases, 1.3 to 2 times the area moved the energy by 0.02 eV on average (1%), and 0.19 at most. On ten metallic faces two more held layers moved CO's and O's energies by 0.06 eV on average (2%), and by 0.13 at most.", "notes": ["This ordered crystal is a model of the cubic phase, whose N atoms are disordered.", "The energies here count from a higher, metastable form."], "adsorption_energy_eV": {"r²SCAN+rVV10": -2.43, "rev-vdW-DF2": -2.06, "vdW-DF2": -1.91}, "agreement": "The 3 functionals agree on the sign. They span 0.52 eV, or 21% of r²SCAN+rVV10's value.", "lower_product_from_another_start": {"about": "So in r²SCAN+rVV10 the whole adsorbate is at best metastable. The barrier to this wasn't calculated and may be high, and other products may lie lower.", "binding": "It is split into Si (bonded to the surface's W) and 4 × Cl (bonded to the surface's W). Within the adsorbate 4 Si–Cl bonds opened.", "energy_from_the_same_zero_eV": {"r²SCAN+rVV10": -6.57, "rev-vdW-DF2": -5.84, "vdW-DF2": -5.17}}, "in_r²SCAN+rVV10": {"geometry": {"about": "A bond here is a distance within 0.4 Å of the sum of two covalent radii, or 0.3 Å with H.", "binding": "3 of its Cl are each bonded to 1 W of the surface; its Si is bonded to 1 N of the surface. Within the slab 2 W–N bonds opened.", "bonds_to_the_surface": {"adsorbate Cl (which had bonds to 1 Si) to surface W (which had 3 N among its neighbours)": {"ang": [2.49, 2.5], "bond_index_ICOBI": [0.43, 0.43]}, "adsorbate Si (which had bonds to 4 Cl) to surface N (which had bonds to 5 W)": {"ang": [1.7], "bond_index_ICOBI": [0.88]}, "adsorbate Cl (which had bonds to 1 Si) to surface W (which had 2 N among its neighbours)": {"ang": [2.69], "bond_index_ICOBI": [0.25]}}, "height_of_its_lowest_Cl_over_the_outermost_N_and_W_ang": 2.36, "its_most_changed_bonds_free_and_adsorbed_ang": {"Si–Cl": [[2.022, 2.321], [2.022, 2.32], [2.022, 2.117], [2.022, 2.049]]}, "largest_move_in_the_slab_but_for_H_ang": {"N": 0.94}, "shortest_distance_to_its_periodic_images_ang": 8.94}, "parts_of_the_energy_eV": {"straining_the_slab": 1.24, "straining_the_adsorbate": 3.17, "joining_the_two_in_those_shapes": -6.84}, "rVV10's_term_within_the_whole_eV": -0.6, "bader_charges_e": {"net_on_the_adsorbate's_atoms": 0.04, "at_its_closest_bonds_before_and_after": {"surface W (which had 3 N among its neighbours)": [1.0, 1.03], "adsorbate Si (which had bonds to 4 Cl)": [3.03, 2.96], "surface N (which had bonds to 5 W)": [-1.61, -1.84], "adsorbate Cl (which had bonds to 1 Si)": [-0.76, -0.7]}}, "dipole_of_the_free_adsorbate_debye": 0.0, "work_function_clean_and_covered_eV": [3.88, 4.02], "d_band_centre_of_the_clean_site_from_the_fermi_level_eV": {"W": -0.34}, "vibrations": {"about": "Harmonic and unscaled. The slab is fixed but for atoms bonded to the adsorbate (unless 6.5 or more times as heavy as their partner), so some modes are partly the slab's. The zero-point change is with all of it fixed. The adsorbed list has only modes with over 12% of their kinetic energy on the adsorbate, so it may lack the Si–N stretching against the surface, in which mostly the slab's lighter atom moves. Modes against the surface are rough, and those under 100 cm⁻¹ aren't listed.", "free_per_cm": [614, 611, 611, 416, 218, 218, 218, 145, 145], "adsorbed_per_cm": [943, 558, 468, 302, 302, 283, 262, 239, 206, 201, 201, 180, 162, 158, 151, 129, 113], "change_of_zero_point_energy_on_adsorption_eV": 0.02}, "structure": {"about": "In Å, from the slab's nearest atom, with z along the outward normal.", "cell_ang": [[12.103, 0.0, 0.0], [0.0, 12.103, 0.0], [0.0, 0.0, 27.0]], "adsorbate": ["Si 0.44 -0.44 1.58", "Cl 2.05 1.23 1.49", "Cl 1.94 -1.93 1.46", "Cl -0.08 0.08 3.50", "Cl -1.23 -2.05 1.49"], "nearest_atoms_of_the_slab": ["N 0.00 0.00 0.00", "W 1.71 1.04 -0.97", "W -1.03 -1.71 -0.97", "W 1.89 -1.89 -1.24", "N 3.40 -3.40 -0.84", "N -2.65 -3.34 -0.98", "N 3.34 2.65 -0.98", "W -1.18 1.18 -1.19", "W -1.21 -4.86 -1.19", "W 4.86 1.21 -1.19", "W 0.36 -0.36 -3.02"]}}, "as_the_other_functionals_relaxed_it": {"rev-vdW-DF2": {"lattice_longer_by_percent": 0.4, "bond_from_its_Cl_to_W_ang": 2.49}, "vdW-DF2": {"lattice_longer_by_percent": 2.9, "binding": "Its Si is bonded to 1 N of the surface; 3 of its Cl are each bonded to 1 W of the surface. Within the slab 2 W–N bonds opened.", "bond_from_its_Si_to_N_ang": 1.73}}, "orbital_levels_from_the_vacuum_eV": {"about": "An empty level within 1.2 eV of the vacuum is left out.", "r²SCAN+rVV10": {"free_adsorbate": {"highest_filled": -8.47, "lowest_empty": -1.39}}}, "runs_below": "They are those on the slab with its adsorbate, and any that ran out of memory. The references' had like inputs, and are left out with their warnings. The first steps were stopped after six on purpose, which the DFT code can call a failure.", "run_times": ["relaxations with a learned potential, and not DFT (101 atoms): 35 s on one shared H100.", "search for poses with the learned potential PET-MAD-S 1.6.0 and D3 (101 atoms): 877 s on 16 vCPUs (Intel Xeon).", "r²SCAN+rVV10 first steps from several poses in the DFT code, 3 runs (101 atoms): 288 to 1,439 s each on 8 vCPUs (AMD EPYC, Intel Xeon).", "r²SCAN+rVV10 relaxation, 3 runs (101 atoms): 165 to 1,431 s each on 8 vCPUs (AMD EPYC).", "r²SCAN+rVV10 forces at displaced structures, for vibrations, in the DFT code (101 atoms): 6,842 s on 8 vCPUs (Intel Xeon).", "r²SCAN+rVV10 single point, 2 runs (101 atoms): 503 to 559 s each on 16 vCPUs (AMD EPYC, Intel Xeon).", "rev-vdW-DF2 relaxation, 2 runs (101 atoms): 250 to 585 s each on 8 vCPUs (AMD EPYC, Intel Xeon).", "rev-vdW-DF2 single point, 2 runs (101 atoms): 96 to 99 s each on 16 vCPUs (Intel Xeon).", "vdW-DF2 relaxation, 2 runs (101 atoms): 809 to 1,052 s each on 8 vCPUs (Intel Xeon).", "vdW-DF2 single point, 2 runs (101 atoms): 97 to 115 s each on 16 vCPUs (AMD EPYC, Intel Xeon)."]}